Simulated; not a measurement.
{"formula": "BaPbGeS4", "space_group": "P2_1/m", "property": "relaxed structure and formation energy", "method": {"name": "r²SCAN+rVV10", "program": "dft"}, "notes": ["A learned potential took the relaxation's first steps, and DFT finished it. No distortion of lower symmetry was looked for, except any that an order of spins or orbitals brings, so the crystal may be unstable against one.", "The values with spin–orbit coupling rest on a further run, with no atom moved. All the others leave it out. In our tests on four compounds of Pb, formation energies lay 0.12 eV per atom below measured enthalpies on average without the coupling, and 0.03 below with it.", "The hull is built from a list of measured and predicted phases of these elements, in the same method. Most of those were relaxed by a learned potential and then loosely by DFT, which in a few left the potential's cell as it was.", "Without spin–orbit coupling, which lowers free atoms of Tl, Pb, Bi and Po, the cohesive energy is too high.", "A label such as S1 counts that element's sites, in the structure's order.", "The formation energy is relative to bcc Ba, fcc Pb, diamond Ge and orthorhombic S₈.", "Our list of phases has no other structure of this formula, so none was compared.", "The gap in r²SCAN+rVV10 is typically 20 to 30% too narrow, by our tests.", "With spin–orbit coupling a gap in r²SCAN+rVV10 is usually too narrow, so it needn't be nearer the real one than the gap without."], "structure": {"cell": {"a": 6.718, "b": 6.726, "c": 8.548, "beta": 108.72}, "sites": [["Ba", "2e", 0.2212, 0.25, 0.431], ["Pb", "2e", 0.27, 0.25, 0.9581], ["Ge", "2e", 0.7146, 0.25, 0.804], ["S", "2e", 0.9061, 0.25, 0.0677], ["S", "2e", 0.9117, 0.25, 0.6397], ["S", "4f", 0.4979, 0.0076, 0.2521]], "relaxed_in": "r²SCAN+rVV10", "before_relaxation": {"source": "a calculated one from the Alexandria database", "space_group": "P2_1/m", "cell": {"a": 6.928, "b": 6.817, "c": 8.616, "beta": 108.53}, "sites": [["Ba", "2e", 0.2261, 0.25, 0.4358], ["Pb", "2e", 0.2657, 0.25, 0.9597], ["Ge", "2e", 0.7229, 0.25, 0.806], ["S", "2e", 0.9139, 0.25, 0.0686], ["S", "2e", 0.9138, 0.25, 0.6395], ["S", "4f", 0.4863, 0.0061, 0.2493]]}}, "values": {"formation_energy_eV_per_atom": -1.163, "energy_above_hull_meV_per_atom": 0, "cohesive_energy_eV_per_atom": 4.26, "band_gap_eV": 2.65, "gap_is_direct": true, "least_direct_gap_eV": 2.65, "density_g_per_cm3": 4.95, "volume_Å3_per_atom": 26.13, "magnetic_order": "none", "formation_energy_with_spin_orbit_eV_per_atom": -1.125, "band_gap_with_spin_orbit_eV": 2.47, "least_direct_gap_with_spin_orbit_eV": 2.47, "dimensions_of_bonding": 3, "is_polar": false, "nearest_neighbours_Å": {"Ge–S": 2.2, "Pb–S": 2.89, "Ba–S": 3.14}, "neighbours": {"Ba": "8 S at 3.14 to 3.48 Å", "Pb": "6 S at 2.89 to 3.23 Å [2 more S at 3.55 Å]", "Ge": "4 S (2 at 2.20, 1 at 2.21 and 1 at 2.22 Å) [GeS₄ tetrahedron, angles 104 to 112°]", "S1": "1 Ge at 2.21 Å, 1 Pb at 2.89 Å and 1 Ba at 3.15 Å", "S2": "1 Ge at 2.22 Å, 1 Pb at 3.00 Å and 3 Ba (1 at 3.14 and 2 at 3.48 Å)", "S3": "1 Ge at 2.20 Å, 2 Pb at 2.97 and 3.23 Å and 2 Ba at 3.21 and 3.26 Å"}, "shortest_distances_of_other_pairs_Å": {"Pb–Ge": 3.54, "Ba–Ge": 3.79}, "lowest_mixture_of_other_formulas": [{"formula": "Ba2GeS4", "space_group": "P2_1/m", "share_of_atoms": 0.5, "formation_energy_eV_per_atom": -1.738, "structure_is_by_analogy": true}, {"formula": "Pb2GeS4", "space_group": "P2_1/c", "share_of_atoms": 0.5, "formation_energy_eV_per_atom": -0.586, "structure_is_from": "the Materials Project"}], "energy_above_that_mixture_meV_per_atom": 0}, "notes_on_the_results": {"notes": ["Through its 8 S, Ba shares faces with 2 Pb, edges with 4 Ba and 3 Ge, and corners with 2 Ba, 6 Pb and 2 Ge. Through its 6 S, Pb shares faces with 2 Ba, edges with 2 Pb and 2 Ge, and corners with 6 Ba and 2 Ge. Through its 4 S, Ge shares edges with 3 Ba and 2 Pb, and corners with 2 Ba and 2 Pb.", "The Ba₂GeS₄ in the mixture lies 16 meV per atom below a measured form, which is in space group Pnma (COD 1538526).", "No moments survive from a start with parallel spins.", "The band gap is direct, at the zone-boundary point k = (0.5, 0, −0.5). Here k is in the reciprocal axes of the conventional cell."], "on_the_method": {"known_error": "On compounds with a large volume per atom in our tests, it missed measured formation enthalpies by 0.06 eV per atom and volumes by 1.7% on average. Its competing phases and elements may have used any of our builds. Put on one zero, their energies agreed within 0.13 meV per atom in nine of ten, but about one magnetic run in fifty ended in another state."}}, "run_times": {"relaxation_and_ground_state": ["The learned potential PET-MAD, first guess at the structure, which DFT may not use (14 atoms): 10 s on 4 vCPUs (AMD EPYC).", "r²SCAN+rVV10 single point, 2 runs (14 atoms): 12 s (3×3×3 k-mesh) and 24 s (24 k-points, spin-polarised) on 4 vCPUs (Intel Xeon).", "r²SCAN+rVV10 single point (14 atoms, 96 k-points): 10 s on 16 vCPUs (Intel Xeon).", "r²SCAN+rVV10 relaxation (14 atoms, 24 k-points, 8 steps): 13 s on 16 vCPUs (Intel Xeon).", "r²SCAN+rVV10 single point with band energies, 2 runs (14 atoms, 24 k-points): 9 s (bands at 22 k-points) and 14 s (bands at 85 k-points) on 16 vCPUs (Intel Xeon).", "r²SCAN+rVV10 single point with band energies (14 atoms, 24 k-points, bands at 10 k-points): 16 s on 4 vCPUs (Intel Xeon).", "r²SCAN+rVV10+SOC single point with band energies, 2 runs (14 atoms, 3×3×3 k-mesh): 20 s (bands at 14 k-points) and 21 s (with a search for the band edges over many further k-points) on 16 vCPUs (Intel Xeon).", "Together these used 27 vCPU-minutes."]}}